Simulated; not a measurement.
{"formula": "Cu2CoSn3S8", "space_group": "R-3m", "property": "Bader charges", "method": {"name": "r²SCAN, with Bader's analysis of the density", "program": "our DFT code", "known_error": "In our tests on over 100 crystals, our DFT code's and VASP's mean charges of an element differed by 0.01 e in the median, and by about 0.3 e at most, in perchlorates, where our DFT code's match a calculation with all the electrons."}, "notes": ["Sites are numbered by element in the order of the structure's list, and are given only where an element's atoms differ by 0.05 e or more.", "A Bader charge is not an oxidation state: in a salt it's usually smaller, and in an alloy it also counts how the atoms share the space.", "Our own script averages the atoms' charges, and gives any maximum of the density on a bond between two like atoms of a non-metal or metalloid to those atoms.", "Electrons between the atoms, as in an electride, count as an atom's unless the density has a maximum there.", "The values leave out spin–orbit coupling.", "The remaining notes are on the crystal's structure and ground state.", "Without a U, r²SCAN can turn an insulating sulfide or selenide with moments into a metal, as r²SCAN did GaV₄S₈ in our tests, though most such metals had no gap in HSE06 either.", "r²SCAN can give a metal moments that are too large, or that the real one lacks, and can choose the wrong order."], "caution": "The crystal's structure or ground state is in some doubt; see the notes after the results.", "values": {"mean_charges_e": {"Cu": 0.59, "Co": 0.82, "Sn": 1.64, "S": -0.87}, "charges_of_unlike_sites_e": {"S1": -0.92, "S2": -0.85}, "mean_basin_volumes_Å3": {"Cu": 14.6, "Co": 10.5, "Sn": 14.6, "S": 23.5}}, "structure": {"cell": {"a": 7.297, "c": 17.676}, "sites": [["Cu", "6c", 0, 0, 0.3844], ["Co", "3a", 0, 0, 0], ["Sn", "9d", 0.5, 0, 0.5], ["S", "6c", 0, 0, 0.2519], ["S", "18h", 0.1548, 0.8452, 0.0791]], "relaxed_in": "r²SCAN", "starting_structure": "a calculated one from the Materials Project"}, "ground_state": {"method": "r²SCAN", "program": "our DFT code", "energy_above_hull_meV_per_atom": 2, "magnetic_order": "ferromagnetic"}, "notes_on_the_results": {"notes": ["The remaining notes are on the crystal's structure and ground state.", "The Co ions lie on a symmetry axis and, by a rough count from the net moment, may have their d level partly filled. Uniform strains that split it led to no clearly lower state, but no run started from a Jahn–Teller distortion that alternates from ion to ion. So r²SCAN could have missed a gap that needs such a distortion, or an order of the orbitals or charges."]}, "run_times": {"this_property": ["Our DFT code, r²SCAN single point with Bader charges (14 atoms, 400 k-points, spin-polarised): 39 s on 16 vCPUs (AMD EPYC)."]}}